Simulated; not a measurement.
{"formula": "YPt2Si", "space_group": "Pnma", "property": "optical response and colour of a metal", "method": {"name": "r²SCAN", "program": "dft", "known_error": "In our tests on 21 metals, its reflectance near 633 nm missed the measured one by 4 percentage points in the median, but by 19 to 28 in copper, TiN and AuAl₂, and in an earlier test by 38 in VN."}, "notes": ["The spectrum is that of independent particles, without local fields or spin–orbit coupling. The free electrons' damping isn't calculated, but taken as 0.1 eV. The transitions between bands are smeared by 0.1 eV, and their lifetimes, which would smooth peaks and dips, are left out.", "A reflectance is a flat surface's at normal incidence, and the colour is that of its mirror reflection in daylight. They and ε are means over polarisations. The film is free-standing and has that mean ε, and the sunlight is AM1.5G. The sphere is far smaller than the wavelength, and a value for a range is a mean over photon energy.", "The lowest plasmon is taken as the first energy at which ε₁ rises through zero with an ε₂ under 2, or under 5 if that zero is sharp. The strongest peak of energy loss can lie far higher. Over 8 eV ε₁ often grazes zero, so the plasmon can be many eV wide, and another zero could have counted. Its energy hasn't been tested against measurement."], "caution": "The crystal's structure or ground state is in some doubt; see the notes after the results.", "structure": {"cell": {"a": 7.309, "b": 6.927, "c": 5.512}, "sites": [["Y", "4c", 0.0266, 0.25, 0.1367], ["Pt", "8d", 0.1801, 0.0512, 0.5916], ["Si", "4c", 0.3783, 0.25, 0.8634]], "relaxed_in": "r²SCAN", "starting_structure": "a calculated one from the Materials Project"}, "values": {"unscreened_plasma_energy_of_free_electrons_eV": 2.88, "least_unscreened_plasma_energy_over_polarisations_eV": 2.33, "polarisation_of_plasmon_and_onset": "along b", "lowest_plasmon_eV": 18.06, "interband_onset_eV": null, "reflectance_percent": {"450 nm": 48, "550 nm": 51, "633 nm": 50, "650 nm": 50}, "permittivity_at_633_nm": {"ε1": 6.2, "ε2": 20}, "interband_ε2": {"0.5 eV": 34, "0.75 eV": 27, "1 eV": 21, "1.25 eV": 23, "1.5 eV": 21, "2 eV": 20, "3 eV": 13, "5 eV": 8.6}, "colour_CIELAB": {"L*": 76, "a*": -2, "b*": 3, "C*": 4}, "sunlight_absorbed_by_an_opaque_piece_percent": 49, "daylight_through_a_10_nm_film_percent": 23, "width_of_hyperbolic_range_eV": 0.0, "absorption_of_a_small_sphere_in_water_um2_per_um3": {"400 to 700 nm": 14, "700 to 1350 nm": 5.1}, "mean_interband_ε2_from_800_to_2500_nm": 24}, "ground_state": {"method": "r²SCAN", "program": "dft", "energy_above_hull_meV_per_atom": 0, "magnetic_order": "none"}, "notes_on_the_results": {"notes": ["The free electrons' plasma energy is 2.88 eV (2.3 along a, 3.2 along b and 3.0 along c). The plasmon is given for light polarised along b, where the crystal conducts best. That polarisation's ε₁ first rises through zero at 0.72 eV, but with an ε₂ of 31 that is too damped to count as a plasmon. The lowest zero that is sharp, or has little loss, is the plasmon at 18.06 eV.", "For light polarised along b, the ε₂ of the transitions between bands is already over 1 at 0.3 eV, the lowest energy that is looked at, so no onset is given. A clear window, in which it stays under 1 just above the plasmon, is looked for only where the plasmon lies under 5 eV.", "At 633 nm, depending on the polarisation, it reflects 50% along a, 46% along b and 56% along c, a contrast of 10 points.", "The absorption of a small sphere of it in water has no strong, clear peak between 0.5 and 5 eV, but rises to 45 μm² per μm³ by 5 eV. The sphere's plasmon needs ε₁ near −3.5 and a small ε₂.", "From 2.17 eV to 3.48 eV, ε₁ is negative for one polarisation and positive for another, and that is the widest of several such stretches. But to count as hyperbolic it has to be larger in size than ε₂ in both, and no such range is 0.05 eV wide. Within that stretch it comes nearest at 2.52 eV, where ε is 1.8 + 16i along a, 5.1 + 17i along b and −2.9 + 15i along c.", "The remaining notes are on the crystal's structure and ground state.", "Learned potentials relaxed some other structures of this formula and put them higher, and DFT didn't calculate them, so one may still be lower."]}, "run_times": {"this_property": ["r²SCAN single point with independent-particle optics (16 atoms, 240 k-points, 143 empty bands): 70 min on 4 vCPUs (Intel Xeon 6975P-C)."]}}